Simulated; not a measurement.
{"formula": "RbCeZnSe3", "space_group": "Cmcm", "property": "relaxed structure and formation energy", "method": {"name": "r²SCAN+rVV10", "program": "dft", "known_error": "On compounds with a large volume per atom in our tests, it missed measured formation enthalpies by 0.06 eV per atom and volumes by 1.7% on average. Its competing phases and elements may have used any of our builds. Put on one zero, their energies agreed within 0.13 meV per atom in nine of ten, but about one magnetic run in fifty ended in another state."}, "notes": ["A learned potential took the relaxation's first steps, and DFT finished it. No distortion of lower symmetry was looked for, except any that an order of spins or orbitals brings, so the crystal may be unstable against one.", "The hull is built from a list of measured and predicted phases of these elements, in the same method. Most of those were relaxed by a learned potential and then loosely by DFT, which in a few left the potential's cell as it was.", "A label such as Se1 counts that element's sites, in the structure's order.", "The formation energy is relative to bcc Rb, fcc Ce, hcp Zn and trigonal Se.", "Our list of phases has no other structure of this formula, so none was compared.", "r²SCAN leaves the 4f electron of trivalent Ce at the Fermi level, which can make an insulator a metal. A partly filled 4f shell has several states in r²SCAN, and a calculation can end in one that is up to 0.1 eV per atom above the lowest.", "r²SCAN+rVV10 can choose the wrong magnetic order, or give one to a crystal that really has none.", "The moment on Ce is the spin alone, without the orbital moment, which opposes the spin and is usually larger."], "caution": "Some of these results are doubtful; see the notes after them.", "structure": {"cell": {"a": 4.257, "b": 14.872, "c": 11.316}, "sites": [["Rb", "4c", 0, 0.2572, 0.25], ["Ce", "4a", 0, 0, 0], ["Zn", "4c", 0, 0.5397, 0.25], ["Se", "4c", 0, 0.9402, 0.25], ["Se", "8f", 0, 0.3718, 0.5697]], "relaxed_in": "r²SCAN+rVV10", "before_relaxation": {"source": "a calculated one from the Open Quantum Materials Database", "space_group": "Cmcm", "cell": {"a": 4.299, "b": 15.423, "c": 11.472}, "sites": [["Rb", "4c", 0, 0.2547, 0.25], ["Ce", "4a", 0, 0, 0], ["Zn", "4c", 0, 0.5373, 0.25], ["Se", "4c", 0, 0.9383, 0.25], ["Se", "8f", 0, 0.3745, 0.5716]]}}, "values": {"formation_energy_eV_per_atom": -1.614, "energy_above_hull_meV_per_atom": 7, "cohesive_energy_eV_per_atom": 4.11, "band_gap_eV": 0.94, "gap_is_direct": true, "least_direct_gap_eV": 0.94, "density_g_per_cm3": 4.89, "volume_Å3_per_atom": 29.85, "magnetic_order": "ferromagnetic", "kind_of_order_is_decided_in_this_method": false, "net_moment_μB_per_formula_unit": 1.0, "dimensions_of_bonding": 3, "is_polar": false, "nearest_neighbours_Å": {"Zn–Se": 2.43, "Ce–Se": 2.96, "Rb–Se": 3.45}, "neighbours": {"Rb": "8 Se (2 at 3.45, 4 at 3.52 and 2 at 4.00 Å) and 2 Zn at 3.87 Å [1 more Se at 4.72 Å]", "Ce": "6 Se (4 at 2.96 and 2 at 2.97 Å) [CeSe₆ octahedron, angles 87 to 93°]", "Zn": "4 Se (2 at 2.43 and 2 at 2.59 Å) [ZnSe₄ tetrahedron, angles 108 to 114°]", "Se1": "2 Zn at 2.59 Å (110° apart), 2 Ce at 2.97 Å and 2 Rb at 3.45 Å", "Se2": "1 Zn at 2.43 Å, 2 Ce at 2.96 Å and 3 Rb (2 at 3.52 and 1 at 4.00 Å)"}, "shortest_distances_of_other_pairs_Å": {"Ce–Zn": 3.59}, "lowest_mixture_of_other_formulas": [{"formula": "RbCeSe2", "space_group": "R-3m", "share_of_atoms": 0.667, "formation_energy_eV_per_atom": -2.017, "structure_is_from": "the Materials Project"}, {"formula": "ZnSe", "space_group": "F-43m", "share_of_atoms": 0.333, "formation_energy_eV_per_atom": -0.828, "structure_is_from": "the Materials Project"}], "energy_above_that_mixture_meV_per_atom": 7}, "notes_on_the_results": {"notes": ["Another state ties with parallel spins, which are shown by convention.", "Through its 6 Se, Ce shares edges with 2 Ce and 4 Zn, and corners with 2 Ce (Ce–Se–Ce 145°). Through its 4 Se, Zn shares edges with 4 Ce, and corners with 2 Zn (Zn–Se–Zn 110°). That count leaves out Rb.", "The magnetic order is undecided, since the lowest states are too close to rank with confidence.", "The magnetic order is in doubt, since the runs that ranked the orders may have filled the orbitals differently.", "The band gap is direct, at the zone-boundary point k = (0.5, 0.5, 0). Both edges of the gap belong to the majority spin. Here k is in the reciprocal axes of the conventional cell.", "Beside the open 4f shell of trivalent Ce, the gap in r²SCAN+rVV10 usually opens at the 4f levels, and one of this size was typically a third of HSE06's in our tests."]}, "run_times": {"relaxation_and_ground_state": ["The learned potential PET-MAD, first guess at the structure, which DFT may not use (12 atoms): 12 s on 4 vCPUs (AMD EPYC).", "r²SCAN+rVV10 single point, 3 runs (12 atoms, spin-polarised): from 59 s (48 k-points, light settings) to 5.8 min (24 k-points) on 4 vCPUs, summing to 12 min.", "r²SCAN+rVV10 single point, 8 runs (spin-polarised): from 28 s (24 atoms, 24 k-points, light settings) to 5.2 min (24 atoms, 60 k-points) on 16 vCPUs (AMD EPYC), summing to 14 min.", "r²SCAN+rVV10 relaxation (12 atoms, 81 k-points, spin-polarised, 7 steps): 2.6 min on 16 vCPUs (AMD EPYC).", "r²SCAN+rVV10 single point (12 atoms, 48 k-points, light settings): 11 s on 4 vCPUs (AMD EPYC).", "r²SCAN+rVV10 single point, 4 runs (24 atoms, spin-polarised): from 17 s (24 k-points, light settings) to 41 s (60 k-points) on 16 vCPUs (AMD EPYC), summing to 1.7 min.", "r²SCAN+rVV10 single point with band energies, 2 runs (12 atoms, 120 k-points, spin-polarised): 71 s (bands at 29 k-points) and 76 s (bands at 100 k-points) on 16 vCPUs (AMD EPYC).", "Together these used 6.3 vCPU-hours."]}}